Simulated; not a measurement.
{"formula": "YAgCr2O8", "space_group": "I-4m2", "property": "elastic stiffness", "method": {"name": "r²SCAN, from the stresses under strains of about 1% with the atoms relaxed, at 0 K", "program": "dft", "known_error": "In our tests of r²SCAN on semiconductors and insulators without moments, the bulk modulus was typically 6% from the measured one (167 crystals), and the shear modulus 4%, mostly too high (57)."}, "notes": ["The constants are the independent ones, in Voigt's notation, with x along a and y in the plane of a and b.", "The first three moduli are a polycrystal's, as Hill's means of Reuss's and Voigt's bounds, and they give the sound speeds and the Debye temperature. The hydrostatic bulk modulus is a single crystal's, in the limit of zero pressure. The minimum conductivity is Cahill's estimate of what vibrations alone would carry in the same solid fully disordered, at high temperature, and isn't the crystal's.", "An elastically stable crystal can still have unstable vibrations.", "The remaining notes are on the crystal's structure and ground state.", "The gap in r²SCAN is typically 20 to 30% too narrow, by our tests."], "caution": "Some of these results are doubtful; see the notes after them.", "values": {"bulk_modulus_GPa": 98.3, "shear_modulus_GPa": 28.8, "young_modulus_GPa": 78.6, "poisson_ratio": 0.37, "elastically_stable": true, "elastic_constants_GPa": {"C11": 164, "C12": 37.4, "C13": 72.4, "C33": 213, "C44": 25.8, "C66": 8.4}, "density_g_per_cm3": 4.44, "hydrostatic_bulk_modulus_GPa": 96.0, "bulk_modulus_bounds_GPa": [96.0, 101], "shear_modulus_bounds_GPa": [21.6, 35.9], "universal_anisotropy_index": 3.4, "bulk_over_shear_modulus": 3.42, "young_moduli_along_x_y_z_GPa": [138, 138, 161], "linear_compressibilities_along_x_y_z_per_TPa": [4.34, 4.34, 1.75], "longitudinal_sound_speed_km_per_s": 5.55, "transverse_sound_speed_km_per_s": 2.54, "mean_sound_speed_km_per_s": 2.87, "debye_temperature_K": 360, "minimum_lattice_thermal_conductivity_W_per_m_K": 1.1}, "structure": {"cell": {"a": 7.142, "c": 6.282}, "sites": [["Ag", "2a", 0, 0, 0], ["Y", "2c", 0, 0.5, 0.25], ["Cr", "2b", 0, 0, 0.5], ["Cr", "2d", 0, 0.5, 0.75], ["O", "8i", 0.1884, 0, 0.6497], ["O", "8i", 0.322, 0, 0.0827]], "relaxed_in": "r²SCAN", "starting_structure": "a calculated one from the Alexandria database"}, "ground_state": {"method": "r²SCAN", "program": "dft", "energy_above_hull_meV_per_atom": 1, "magnetic_order": "none"}, "notes_on_the_results": {"notes": ["The crystal is so anisotropic that its polycrystal's shear modulus, and what follows from that, is only a rough guide."]}, "run_times": {"this_property": ["r²SCAN relaxation in a fixed cell for the elastic constants, 3 runs (12 atoms, 5×5×5 k-mesh): from 10 s (3 steps) to 13 s (5 steps) on 16 vCPUs (AMD EPYC), summing to 36 s.", "r²SCAN relaxation in a fixed cell for the elastic constants (12 atoms, 5×5×5 k-mesh, 3 steps): 26 s on 4 vCPUs (AMD EPYC).", "Together these used 11 vCPU-minutes."]}}